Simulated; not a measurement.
{"formula": "Ge3N4", "space_group": "I-43d", "property": "surface energy and band edges", "of": {"face": "(3 1 0)", "terminations": ["N, with half a plane of Ge at 0.39 Å and Ge at 0.66 Å beneath it as cut", "half a plane of Ge, with N at 0.15 Å and 2 N at 0.50 Å beneath it as cut"]}, "method": {"name": "r²SCAN on a slab", "program": "dft"}, "notes": ["The cut isn't flat, but goes round some atoms.", "The cut breaks 12.3 Ge–N (1.85 Å) bonds per nm², for the two new faces together.", "The slab's two sides differ, so its energy and stress are their means, and any pair of numbers is in the order of the terminations.", "The slab is bare and stoichiometric. A learned potential (PET-OMat) chose its cut.", "The remaining notes are on the crystal's structure and ground state.", "A real form can lie above another if it is made at high pressure or temperature. DFT can also misrank two forms, as r²SCAN puts rutile above anatase, and hcp Co above bcc.", "The gap in r²SCAN is typically 20 to 30% too narrow, by our tests."], "caution": "Some of these results are doubtful; see the notes after them.", "values": {"mean_surface_energy_J_per_m2": null, "ionisation_energy_eV": null, "electron_affinity_eV": null}, "structure": {"cell": {"a": 6.806}, "sites": [["Ge", "12a", 0.375, 0, 0.25], ["N", "16c", 0.2227, 0.2227, 0.2227]], "relaxed_in": "r²SCAN", "starting_structure": "a calculated one from the Alexandria database", "slab": {"atoms": 112, "thickness_A": 17.2, "surface_cell": {"a": 6.81, "b": 11.29, "gamma": 107.5}}}, "ground_state": {"method": "r²SCAN", "program": "dft", "energy_above_hull_meV_per_atom": 58, "magnetic_order": "none"}, "notes_on_the_results": {"notes": ["As cut, the slab has an electric field inside, from a polar cut or from charge that passes between its sides, and it wasn't relaxed. Another termination of this face needn't have one. Such a field tilts a slab's levels, and makes its energy depend on its thickness. So its figures are unreliable, and none is given as a value.", "The remaining notes are on the crystal's structure and ground state.", "The crystal lies 58 meV per atom above another structure of this formula, one from the Materials Project in space group P31c."], "on_the_method": {"known_error": "None applies, since it gives no value."}}, "run_times": {"this_property": ["The learned potential PET-OMat, first guess at the structure, which DFT may not use (14 atoms): 8 s on 4 vCPUs (AMD EPYC).", "The learned potential PET-OMat, screening and relaxations of candidate slabs, 4 runs (at most 128 atoms): from 2.6 min to 9.2 min (both of those: 1 face) on 16 vCPUs (AMD EPYC), summing to 22 min.", "r²SCAN single point, 24 runs: from 12 s (84 atoms, 4 k-points, cell with vacuum) to 12 min (168 atoms, 30 k-points, cell with vacuum) on 16 vCPUs, summing to 46 min.", "r²SCAN single point, 9 runs: from 17 s (14 atoms, 80 k-points) to 4.0 min (14 atoms, 1,240 k-points) on 4 vCPUs (Intel Xeon), summing to 13 min.", "r²SCAN relaxation in a fixed cell, 6 runs (cell with vacuum): from 23 s (84 atoms, 6 k-points, 7 steps) to 6.0 min (112 atoms, 8 k-points, 21 steps) on 16 vCPUs, summing to 17 min.", "r²SCAN single point with band energies, 3 runs (cell with vacuum): from 1.7 min (140 atoms, 9 k-points, bands at 14 k-points) to 12 min (140 atoms, 6 k-points, bands at 17 k-points) on 16 vCPUs, summing to 15 min.", "r²SCAN single point with band energies (14 atoms, 4×4×4 k-mesh, bands at 1 k-point): 9 s on 4 vCPUs (Intel Xeon).", "HSE06 single point with band energies (14 atoms, 4×4×4 k-mesh, bands at 2 k-points): 39 s on 16 vCPUs (AMD EPYC).", "HSE06 single point, 3 runs (cell with vacuum): from 68 s (84 atoms, 2 k-points) to 2.1 min (70 atoms, 6 k-points) on 16 vCPUs (AMD EPYC), summing to 4.6 min.", "Together these used 29 vCPU-hours.", "These runs were for 7 cuts of its faces together."]}}